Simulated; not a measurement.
{"formula": "TaRuGe", "space_group": "Ima2", "property": "orbital make-up of the electronic states", "method": {"name": "r²SCAN, with Löwdin's projections of the states", "program": "our DFT code", "known_error": "In our tests on 61 crystals, our DFT code and VASP agreed within 0.05 eV on a centre and 1 point on a share nine times in ten, but another choice of orbitals often changes a share by 10 to 60% of itself, and typically moves a centre by 0.1 eV, or by 0.3 for an early metal's d and 0.7 for a metal's p."}, "notes": ["Our DFT code projects the states on free atoms' orbitals, made orthogonal by Löwdin's method, and our own script averages over energy, so counts and shares are approximate.", "A shell's centre is the mean energy of the middle 80% of its filled states, over all its element's atoms, and its marks are the means around their 10% and 90% points. Its count includes its share of the bonds, so a formally empty shell has one too.", "Energies are from the Fermi level, and states are counted down to −12 eV, or −17 for Ta 5d, Ge 4s and Ge 4p. A shell may have gaps between its marks, so its centre is a mean and needn't be a level. Weight in a distant band can pull a mark far out, and the centre too.", "Densities of states are of both spins, and are converged to about 5%, except beside narrow peaks and in dips. Those at the Fermi level are averaged over about 0.1 eV, so beside a steep edge they take in its tail.", "The rest of the states lies in shells that aren't named, such as most elements' outer s, or in no orbital, as between the atoms. Most metals' empty p shells aren't projected on, so their neighbours' counts and shares take in part of that weight.", "These states are calculated without spin–orbit coupling, which would split Ta 5d."], "structure": {"cell": {"a": 7.471, "b": 11.181, "c": 6.567}, "sites": [["Ta", "4b", 0.25, 0.0023, 0], ["Ta", "4b", 0.25, 0.2365, 0.3401], ["Ta", "4b", 0.25, 0.6909, 0.8858], ["Ru", "4a", 0, 0, 0.3384], ["Ru", "8c", 0.0467, 0.6223, 0.2117], ["Ge", "4b", 0.25, 0.0453, 0.5852], ["Ge", "8c", 0.0069, 0.6669, 0.584]], "relaxed_in": "r²SCAN", "starting_structure": "a calculated one from the Alexandria database"}, "values": {"filled_shells": {"Ta 5d": {"electrons_per_atom": 4.0, "centre_eV": -3.25, "lower_mark_eV": -7.1, "upper_mark_eV": -0.7}, "Ru 4d": {"electrons_per_atom": 7.4, "centre_eV": -3.13, "lower_mark_eV": -5.6, "upper_mark_eV": -1.0}, "Ge 4s": {"electrons_per_atom": 1.3, "centre_eV": -10.38, "lower_mark_eV": -11.5, "upper_mark_eV": -6.3}, "Ge 4p": {"electrons_per_atom": 2.9, "centre_eV": -4.56, "lower_mark_eV": -6.7, "upper_mark_eV": -1.8}}, "states_at_the_fermi_level_per_eV_per_atom": 0.51, "mean_states_per_eV_per_atom_in_ranges_from_the_fermi_level": {"−1.5 to 0 eV": 0.49, "−0.3 to 0 eV": 0.54, "0 to 0.3 eV": 0.65, "0 to 1.5 eV": 0.71}, "shares_at_the_fermi_level_percent": {"Ta 5d": 45, "Ru 4d": 42, "Ge 4p": 8, "Ge 4s": 1, "the rest": 4}, "states_at_the_fermi_level_per_eV_per_atom_of_its_element": {"Ta 5d": 0.69, "Ru 4d": 0.63, "Ge 4s": 0.015, "Ge 4p": 0.12}}, "ground_state": {"method": "r²SCAN", "program": "our DFT code", "energy_above_hull_meV_per_atom": 37, "magnetic_order": "none"}, "notes_on_the_results": {"notes": ["Within 1.5 eV of the Fermi level the density of states, per eV and atom and averaged over about 0.1 eV, is highest (0.87) at +1.20 eV. Within 1.5 eV of the Fermi level it is lowest (0.29) at −0.65 eV."]}, "run_times": {"this_property": ["Our DFT code, r²SCAN single point with density of states (18 atoms, 7×7×7 k-mesh, 12×12×12 k-mesh for the density of states): 5.0 min on 16 vCPUs (Intel Xeon)."]}}